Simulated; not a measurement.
{"material": "amorphous As₂₉Ge₂₁Se₅₀", "family": "infrared chalcogenide glasses", "design": {"base": "Se", "second": "Ge", "second_percent": 21, "third": "As", "third_percent": 29, "fourth": null, "fourth_percent": 0}, "nominal_atomic_percent": {"As": 29.0, "Ge": 21.0, "Se": 50.0}, "method": "One cell of this glass, which learned potentials quenched from the melt and DFT then relaxed. One cell's values scatter about the glass's. The melts were cooled under a load, which was chosen to bring six trial glasses near their measured densities. So fast a quench leaves more disorder than a real glass has, and the composition may really crystallise or unmix. VASP then calculated the cells in r²SCAN+rVV10 at one k-point, without spin. A cell counts as relaxed if no force is over 0.15 eV/Å. A learned potential proposes how the ions follow a strain or a field, and directions in which it slides are pinned. That can leave one cell's modulus a fifth too high. The moduli are Voigt's averages, an upper bound. Neighbours are counted within 0.4 Å of the sum of their covalent radii but not across four-membered rings, and their means are over the atoms. The mean bond length averages each kind of bond's median. The formation energy is from the elements' crystals and molecules, whose runs had their own cutoff and k-meshes, with no correction. The electrons' responses are plain r²SCAN's. The spectrum is of independent electrons on a finer mesh, with the empty bands raised by HSE06's shift. Tauc's line is fitted where α is 100,000 to 400,000 per cm. The index is at 1550 nm, from that spectrum alone. The index leaves out the defects' absorption, below the Tauc gap or under 0.25 eV in r²SCAN. A nearly gapless cell's index can be a fifth from the others'.", "check_against_measurements": {"summary": "Against measurements on chalcogenide films and glasses, this method's mean error, and its root-mean-square error in a change, were: density 3% low and 4% (32 cases, and 1 with no value); Young's modulus 14% low and 20% (32 cases); index 7% high and 11% (18 cases); dielectric constant κ 4% high and 24% (8 cases, and 2 with no value); Tauc gap 22% low and 29% (27 cases). Over amorphous materials of all sorts, they were 1% high and 2% for 50 bond lengths, and 1% high and 13% for 53 coordination numbers. Between like materials the Tauc gap did no better than predicting no change. There were too few cases to judge dielectric constant κ. No formation energy or thermal conductivity was compared.", "properties": {"density": {"bar": "met", "least_change_taken_as_resolved": "10%"}, "Young's modulus": {"bar": "missed, with an error in a change of 20%, against a bar of 13% and 44% for predicting no change", "least_change_taken_as_resolved": "22%"}, "refractive index": {"bar": "missed, with an error in a change of 11%, against a bar of 3.5% and 22% for predicting no change", "least_change_taken_as_resolved": "13%"}, "mean bond length": {"bar": "missed, with an error in a change of 2.7% among films, against a bar of 2% and 22% for predicting no change", "least_change_taken_as_resolved": "4%"}, "mean coordination number": {"bar": "missed, with an error in a change of 13% (15% among films), against a bar of 10% and 69% for predicting no change", "least_change_taken_as_resolved": "17%"}}, "failed": {"Tauc gap, between like materials": "an error in a change of 29%, against a bar of 9% and 24% for predicting no change"}}, "atoms_in_the_cell": {"As": 30, "Ge": 21, "Se": 51}, "density_g_per_cm3": 4.4, "youngs_modulus_gpa": 16.883, "mean_coordination": 2.706, "mean_bond_length_angstrom": 2.426, "formation_energy_ev_per_atom": -0.089, "static_dielectric_constant": 10.846, "refractive_index": 2.89, "tauc_gap_ev": 1.385, "bulk_modulus_gpa": 13.394, "shear_modulus_gpa": 6.544, "electronic_dielectric_constant": 7.826, "hse06_gap_between_levels_at_gamma_ev": 1.197, "failures": [], "structure_from_the_learned_potential": {"cubic_cell_side_angstrom": 14.169, "positions_angstrom": {"As": [[6.799, 0.515, 10.898], [3.361, 9.855, 11.513], [5.575, 6.385, 2.194], [6.495, 10.879, 0.035], [8.869, 10.134, 13.933], [0.259, 2.581, 10.849], [11.751, 5.137, 8.971], [13.258, 3.626, 1.264], [1.402, 6.041, 8.859], [9.913, 3.098, 4.458], [14.075, 8.495, 3.146], [0.104, 2.578, 7.245], [12.45, 5.806, 0.384], [2.522, 3.137, 6.882], [13.992, 4.216, 9.056], [9.292, 8.303, 1.343], [14.061, 13.299, 3.674], [3.932, 1.051, 13.306], [1.062, 9.179, 12.282], [11.446, 1.471, 5.707], [11.825, 7.66, 3.984], [13.646, 5.388, 12.422], [10.075, 9.385, 3.463], [10.35, 4.717, 13.813], [0.473, 6.238, 6.517], [1.98, 2.042, 3.907], [2.035, 10.074, 0.282], [3.259, 4.366, 8.865], [10.902, 2.803, 1.101], [9.797, 5.09, 5.916]], "Ge": [[10.625, 11.387, 8.962], [6.303, 5.668, 14.095], [7.044, 10.896, 8.514], [9.99, 11.97, 0.897], [5.478, 2.96, 12.852], [1.402, 5.291, 3.234], [0.045, 11.38, 9.16], [3.947, 0.808, 5.053], [7.569, 5.884, 5.158], [8.903, 4.012, 7.915], [2.125, 12.035, 6.423], [13.167, 10.037, 1.474], [7.096, 8.301, 2.432], [6.559, 12.434, 5.407], [8.16, 1.7, 5.496], [6.209, 7.607, 7.958], [8.616, 0.428, 8.678], [6.212, 8.273, 11.493], [0.105, 8.675, 6.773], [12.094, 11.069, 12.254], [6.937, 13.307, 0.414]], "Se": [[4.917, 0.151, 1.159], [1.774, 9.9, 5.521], [13.996, 12.223, 11.362], [3.754, 1.149, 7.393], [3.984, 12.514, 4.868], [9.11, 10.457, 7.365], [1.02, 7.0, 1.612], [12.213, 9.115, 13.681], [4.97, 7.074, 9.883], [12.077, 9.092, 5.927], [12.503, 12.079, 7.649], [9.772, 13.11, 10.228], [2.592, 3.062, 10.788], [6.415, 13.143, 7.901], [11.833, 6.286, 11.063], [3.216, 11.654, 13.102], [0.178, 9.023, 9.118], [0.395, 11.758, 0.755], [8.696, 13.59, 2.043], [9.584, 14.02, 6.202], [8.561, 7.538, 8.483], [5.427, 9.745, 7.248], [1.426, 0.38, 2.287], [6.365, 0.632, 4.27], [7.826, 7.005, 12.712], [4.494, 8.403, 13.09], [7.037, 4.734, 3.167], [8.034, 0.478, 12.95], [7.273, 3.493, 0.151], [8.257, 5.491, 9.635], [4.339, 5.033, 12.936], [13.471, 4.224, 3.637], [6.357, 2.836, 10.647], [10.996, 9.747, 10.618], [14.033, 0.994, 9.041], [4.617, 13.858, 11.474], [7.063, 10.475, 10.888], [2.959, 3.664, 2.423], [10.669, 2.825, 8.964], [12.134, 0.637, 3.559], [11.513, 11.288, 2.689], [11.181, 2.666, 12.884], [11.331, 13.002, 13.418], [2.26, 12.216, 8.765], [1.44, 6.8, 12.366], [5.949, 10.389, 2.331], [2.399, 6.342, 5.122], [0.654, 13.864, 5.885], [7.783, 8.2, 4.744], [5.609, 5.848, 6.526], [7.007, 2.697, 7.275]]}}, "structure_relaxed_by_dft": {"cubic_cell_side_angstrom": 14.332, "positions_angstrom": {"As": [[6.849, 14.226, 11.009], [3.395, 9.826, 11.726], [5.862, 6.285, 1.901], [6.561, 11.044, 0.043], [8.945, 10.354, 14.119], [0.565, 2.682, 10.981], [11.8, 5.138, 9.948], [13.404, 3.803, 1.626], [1.387, 6.149, 9.113], [10.558, 3.456, 4.518], [14.063, 8.59, 3.32], [14.154, 2.793, 7.521], [12.759, 5.999, 0.661], [2.245, 3.199, 6.874], [13.991, 4.415, 9.397], [9.377, 8.491, 1.303], [14.068, 13.572, 3.665], [4.214, 1.254, 13.414], [1.167, 9.096, 12.595], [11.616, 1.593, 5.855], [11.792, 7.72, 4.067], [13.961, 5.54, 12.88], [10.076, 9.508, 3.507], [10.706, 4.971, 14.003], [0.367, 6.327, 6.815], [1.824, 2.036, 4.05], [2.179, 10.044, 0.377], [3.211, 4.556, 8.683], [11.017, 3.105, 1.289], [10.069, 5.369, 5.974]], "Ge": [[10.574, 11.7, 9.195], [6.704, 5.661, 13.938], [6.922, 11.004, 8.537], [10.105, 12.158, 0.976], [5.998, 2.841, 12.667], [1.405, 5.408, 3.574], [14.185, 11.468, 9.33], [3.729, 0.761, 5.195], [7.792, 5.913, 5.074], [9.044, 3.957, 7.642], [1.759, 12.193, 6.519], [13.283, 10.137, 1.564], [7.165, 8.338, 2.349], [6.219, 12.562, 5.52], [8.569, 1.713, 4.711], [6.334, 7.529, 7.949], [8.882, 0.658, 8.254], [6.366, 8.311, 11.464], [14.21, 8.759, 6.972], [12.179, 11.232, 12.489], [7.016, 13.454, 0.531]], "Se": [[5.031, 0.309, 1.134], [1.53, 9.987, 5.727], [14.121, 12.251, 11.568], [3.458, 1.25, 7.527], [3.561, 12.66, 4.992], [9.101, 10.623, 7.618], [1.079, 7.133, 1.907], [12.359, 9.257, 13.893], [5.078, 7.068, 9.906], [12.033, 9.159, 6.04], [12.502, 12.196, 7.83], [10.026, 13.696, 10.168], [2.876, 3.157, 10.625], [6.143, 13.173, 7.972], [12.591, 6.86, 11.414], [3.269, 11.659, 13.286], [14.229, 9.105, 9.314], [0.558, 11.73, 0.993], [8.79, 13.756, 2.143], [9.87, 14.129, 6.038], [8.644, 7.399, 8.616], [5.509, 9.647, 7.23], [1.46, 0.382, 2.361], [5.978, 0.481, 4.413], [8.127, 7.162, 12.619], [4.753, 8.408, 13.183], [7.445, 4.811, 2.982], [8.071, 0.255, 13.079], [7.769, 3.526, 14.101], [8.322, 5.24, 9.543], [4.815, 4.932, 12.709], [13.581, 4.483, 4.009], [6.78, 2.237, 10.456], [10.851, 10.074, 10.904], [14.237, 1.114, 9.233], [4.524, 14.008, 11.671], [6.87, 10.634, 10.914], [2.982, 3.764, 2.787], [10.703, 2.473, 8.431], [12.26, 0.79, 3.477], [11.612, 11.396, 2.785], [11.544, 2.848, 13.275], [11.545, 13.166, 13.717], [2.036, 12.336, 8.855], [1.72, 6.773, 12.819], [5.949, 10.395, 2.275], [2.353, 6.504, 5.49], [0.312, 14.049, 5.979], [7.792, 8.281, 4.676], [5.793, 5.795, 6.434], [7.327, 2.692, 6.597]]}}, "run_times": ["melt and quench on a learned NEP in LAMMPS, and an anneal on PET-MAD-S 1.6, 6 runs (98 to 102 atoms): 1,359 to 1,434 s each on 4 vCPUs (AMD EPYC).", "r²SCAN+rVV10 relaxation in VASP, 6 runs (98 to 102 atoms): 789 to 2,566 s each on 16 vCPUs (AMD EPYC).", "r²SCAN response to a field in VASP, 4 runs (98 to 102 atoms): 1,369 to 3,013 s each on 16 vCPUs (AMD EPYC).", "r²SCAN+rVV10 force constants in VASP, 4 runs (98 to 102 atoms): 448 to 794 s each on 16 vCPUs (AMD EPYC).", "r²SCAN+rVV10 elastic constants in VASP, 6 runs (98 to 102 atoms): 597 to 2,359 s each on 16 vCPUs (AMD EPYC, Intel Xeon).", "HSE06 levels in VASP, 4 runs (98 to 102 atoms): 127 to 319 s each on 16 vCPUs (AMD EPYC, Intel Xeon).", "r²SCAN optical spectrum in VASP, 4 runs (98 to 102 atoms): 424 to 1,058 s each on 16 vCPUs (AMD EPYC)."]}